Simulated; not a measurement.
{"formula": "Gd3BiO3", "space_group": "C2/m", "property": "surface energy and band edges", "of": {"face": "(1 0 -2)", "termination": "2 O, with GdO at 0.25 Å beneath it as cut"}, "method": {"name": "r²SCAN on a slab", "program": "dft"}, "notes": ["The cut breaks 8.7 Gd–Bi (3.25 to 3.48 Å) and 6.5 Gd–O (2.23 to 2.63 Å) bonds per nm², for the two new faces together.", "The values leave out spin–orbit coupling.", "The remaining notes are on the crystal's structure and ground state.", "The ground state's band edges weren't searched for again with spin–orbit coupling, so its gap with that may be too wide. The ground state's two gaps alone don't show whether spin–orbit coupling has inverted the bands.", "r²SCAN can choose the wrong magnetic order, or give one to a crystal that really has none."], "caution": "Some of these results are doubtful; see the notes after them.", "structure": {"cell": {"a": 13.318, "b": 3.953, "c": 11.896, "beta": 118.63}, "sites": [["Gd", "4i", 0.1212, 0, 0.4404], ["Gd", "4i", 0.1292, 0, 0.9025], ["Gd", "4i", 0.347, 0, 0.7952], ["Bi", "4i", 0.3799, 0, 0.3195], ["O", "4i", 0.0626, 0, 0.1958], ["O", "4i", 0.3104, 0, 0.5912], ["O", "4i", 0.339, 0, 0.9873]], "relaxed_in": "r²SCAN", "starting_structure": "a calculated one from the Materials Project", "slab": {"atoms": 112, "thickness_A": 11.9, "surface_cell": {"a": 7.91, "b": 23.39, "gamma": 90.0}}}, "values": {"surface_energy_J_per_m2": null, "ionisation_energy_eV": null, "electron_affinity_eV": null}, "ground_state": {"method": "r²SCAN", "program": "dft", "energy_above_hull_meV_per_atom": 8, "magnetic_order": "antiferromagnetic"}, "notes_on_the_results": {"notes": ["The slab, or the cell that it's set against, may not have kept the crystal's state of spins and orbitals, since the slab has under a quarter of that cell's gap. So its figures are unreliable, and none is given as a value.", "The slab is bare and stoichiometric. A learned potential (PET-OMat, with Tb for Gd) chose its cut and starting positions, from which r²SCAN relaxed it.", "The remaining notes are on the crystal's structure and ground state.", "At its size, the gap in r²SCAN is typically 20 to 40% too narrow, by our tests, and can be under half the real one."], "on_the_method": {"known_error": "None applies, since it gives no value."}}, "run_times": {"this_property": ["The learned potential PET-OMat, first guess at the structure, which DFT may not use (28 atoms): 8 s on 4 vCPUs (Intel Xeon).", "The learned potential PET-OMat, screening and relaxations of candidate slabs, 5 runs: from 14 s (at most 96 atoms) to 3.3 min (at most 96 atoms, 11 faces) on 16 vCPUs, summing to 8.9 min.", "r²SCAN relaxation in a fixed cell, 7 runs (spin-polarised, cell with vacuum): from 9.6 min (56 atoms, 6 k-points, 9 steps) to 62 min (112 atoms, 3 k-points, 11 steps) on 16 vCPUs, summing to 4.1 h.", "r²SCAN relaxation in a fixed cell, 5 runs (spin-polarised, cell with vacuum): from 26 min (84 atoms, 20 k-points, 4 steps) to 5.5 h (168 atoms, 10 k-points, 8 steps) on 32 vCPUs, summing to 9.3 h.", "r²SCAN single point, 10 runs (spin-polarised): from 5.8 min (28 atoms, 420 k-points) to 56 min (112 atoms, 21 k-points, cell with vacuum) on 32 vCPUs, summing to 3.4 h.", "r²SCAN single point, 3 runs (56 atoms, 6 k-points, spin-polarised, cell with vacuum): 3.2 to 6.5 min each on 16 vCPUs (AMD EPYC), summing to 14 min.", "r²SCAN single point with band energies (84 atoms, 35 k-points, bands at 17 k-points, spin-polarised, cell with vacuum): 39 min on 32 vCPUs (Intel Xeon).", "r²SCAN single point with band energies, 2 runs (28 atoms, bands at 1 k-point, spin-polarised): 76 s (18 k-points) and 2.1 min (40 k-points) on 16 vCPUs.", "HSE06 single point with band energies, 2 runs (28 atoms, 18 k-points, bands at 2 k-points, spin-polarised): 8.4 to 14 min each on 32 vCPUs (AMD EPYC).", "PBEsol+U single point, 2 runs (28 atoms, 6 k-points, spin-polarised): 16 to 35 s each on 4 vCPUs (AMD EPYC).", "PBEsol+U search for the lowest filling of the orbitals (28 atoms, 6 k-points, spin-polarised, light settings): 20 s on 4 vCPUs (AMD EPYC).", "HSE06 single point, with its SCF unconverged (56 atoms, 6 k-points, spin-polarised, cell with vacuum): 19 min on 32 vCPUs (AMD EPYC).", "HSE06 single point, unfinished, 3 runs (56 atoms, 6 k-points, spin-polarised, cell with vacuum): 5.0 h each on 32 vCPUs (AMD EPYC), summing to 15 h.", "r²SCAN single point, out of memory (168 atoms, 21 k-points, spin-polarised, cell with vacuum): 61 s on 32 vCPUs (Intel Xeon).", "Together these used 1004 vCPU-hours.", "These runs were for 4 cuts of its faces together."]}}